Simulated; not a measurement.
{"formula": "CuInS2", "space_group": "I-42d", "property": "point defect", "of": {"defect": "interstitial Cu"}, "method": {"name": "r²SCAN supercell at one k-point, searched from several starting structures in PBEsol, corrected for its size, and set against HSE06's band edges", "program": "VASP 6.6.1, with our DFT code for the band edges and the permittivity, and pydefect 0.10.1 for the correction", "known_error": "This sort of defect wasn't checked systematically, but donors' levels deeper than 0.1 eV were 0.4 eV from measured ones on average, and anion vacancies' 0.6 eV; formation energies were 0.5 eV off for Schottky and Frenkel pairs, nearly all in halides, and a like calculation of neutral oxygen vacancies was 0.8 eV off."}, "notes": ["Where Cu has a partly filled d or f shell, its levels are less sure, since r²SCAN misplaces such a shell.", "Only its likeliest places were calculated, so a lower one may have been missed. Only the nearest neighbours are listed, so longer bonds may be left out.", "The remaining notes are on the crystal's structure and ground state.", "r²SCAN puts Cu's and Ag's filled d levels too high, so such a compound's gap is typically 0.6 to 1.1 eV too narrow, and can close."], "caution": "Some of these results are doubtful; see the notes after them.", "values": {"host_band_gap_eV": 1.19, "stable_charges": [1, 0], "transition_levels": [{"charges": "+1/0", "above_valence_band_eV": 1.18, "below_conduction_band_eV": 0.01, "kind": "shallow donor"}], "formation_energy_with_fermi_level_at_valence_band_top_eV": {"+1": 0.57, "0": 1.76}, "formation_energy_with_fermi_level_in_mid_gap_eV": 1.17, "growth_for_these_energies": {"favours_the_defect": "most", "chemical_potentials_from_elements_at_0_K_eV": {"Cu": 0.0}, "in_equilibrium_with": ["elemental Cu"]}, "opposite_growth": {"chemical_potentials_from_elements_at_0_K_eV": {"Cu": -0.59}, "in_equilibrium_with": ["solid Cu₂InS₃ from Alexandria", "solid CuIn₅S₈ from the Materials Project"], "adds_to_formation_energy_eV": 0.59}}, "structure": {"cell": {"a": 5.522, "c": 11.131}, "sites": [["Cu", "4a", 0, 0, 0], ["In", "4b", 0, 0, 0.5], ["S", "8d", 0.2217, 0.25, 0.125]], "relaxed_in": "r²SCAN", "starting_structure": "a measured one from the Crystallography Open Database"}, "ground_state": {"method": "r²SCAN", "program": "our DFT code", "energy_above_hull_meV_per_atom": 0, "magnetic_order": "none"}, "notes_on_the_results": {"notes": ["Charges from +3 to −1 were calculated, in a supercell of 48 atoms whose images lie 10.4 Å apart. There, at one mean-value k-point, away from Γ, VASP relaxed ten defect structures with PBEsol, and then, with r²SCAN, the best at each charge that the defect held. A relaxation stops, often at its first step in the second functional, once it is predicted to gain under 4 meV more in the first or 8 meV in the second, and that gain is counted. One that runs out of steps may have up to 50 meV left. The size correction (after Kumagai and Oba) uses a static permittivity of 11.0 to 11.5 by axis, from our DFT code's perturbation theory with r²SCAN. That functional gives this crystal a direct gap of only 0.36 eV, so the permittivity is a rough one, from a coarse k-mesh that avoids the points of high symmetry.", "Aligned by the mean electrostatic potential, HSE06's valence-band top lies 0.69 eV below r²SCAN's, and its conduction-band bottom 0.13 eV above r²SCAN's, whose gap is 0.38 eV with the supercell's settings. Unless it is said below, a deep level stays put while those edges move, so its depth changes by that edge's shift.", "The level (+1/0) is shallow: no deeper state of its electron was found by a search that began in PBEsol, and a hydrogen-like model with a calculated band mass of 0.12 free-electron masses binds it by roughly 0.013 eV.", "At a charge of +1, it has 4 S at 2.39 to 2.44 Å, 3 Cu at 2.69 to 2.85 Å and 1 In at 2.83 Å.", "With the Fermi level at the valence-band top, the formation energy is 3.90 eV at a charge of −1. By these runs that charge is never stable, and in a larger cell the defect may not keep it."]}, "run_times": {"this_property": ["Our DFT code, r²SCAN single point (8 atoms, 75 k-points): 6 s on 4 vCPUs (AMD EPYC).", "Our DFT code, HSE06 single point (8 atoms, 5×5×5 k-mesh): 32 s on 16 vCPUs (AMD EPYC).", "Our DFT code, r²SCAN single point with band energies (8 atoms, 147 k-points, bands at 4 k-points): 9 s on 4 vCPUs (AMD EPYC).", "Our DFT code, r²SCAN DFPT permittivity and Born charges with their ground state (8 atoms, 75 k-points): 8.7 min on 4 vCPUs (AMD EPYC).", "Our DFT code, r²SCAN DFPT Γ-point phonons with their ground state (8 atoms, 75 k-points): 4.8 min on 16 vCPUs (AMD EPYC).", "pydefect, finite-size charge corrections, 11 runs: 2 to 3 s each on 4 vCPUs, summing to 23 s.", "Its runs, timed or not, include those on the perfect crystal, and any on an element, but not those behind its hull of competing phases."]}}